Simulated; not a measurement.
{"formula": "Zn3TeSe2", "space_group": "Cc", "property": "point defect", "of": {"defect": "interstitial Te"}, "method": {"name": "HSE06 supercell at one k-point, with the atoms held where r²SCAN+rVV10 left them after a search in PBEsol, and corrected for its size", "program": "VASP 6.6.1, with our DFT code for the band gap and the permittivities, and pydefect 0.10.1 for the correction", "known_error": "This sort of defect wasn't checked systematically, but donors' levels deeper than 0.1 eV were 0.3 eV from measured ones on average, and anion vacancies' 0.5 eV."}, "notes": ["Charges from +2 to −2 were calculated, in a supercell of 48 atoms whose images lie 10.8 Å apart. There, at one mean-value k-point, away from Γ, VASP relaxed 24 defect structures with PBEsol, and then, with r²SCAN+rVV10, the best at each charge that the defect held. A relaxation stops, often at its first step in the second functional, once it is predicted to gain under 4 meV more in the first or 8 meV in the second, and that gain is counted. One that runs out of steps may have up to 50 meV left. The size correction (after Kumagai and Oba) uses a static permittivity of 9.8.", "Each charge's spin was chosen at a k-point that splits degenerate levels, and in PBEsol unless another came close there, so a higher one may be the true one. Only its likeliest places were calculated, so a lower one may have been missed. Only the nearest neighbours are listed, so longer bonds may be left out.", "The remaining notes are on the crystal's structure and ground state.", "The gap in r²SCAN+rVV10 is typically 20 to 30% too narrow, by our tests.", "With spin–orbit coupling a gap in r²SCAN+rVV10 is usually too narrow, so it needn't be nearer the real one than the gap without."], "caution": "Some of these results are doubtful; see the notes after them.", "values": {"host_band_gap_eV": 2.27, "stable_charges": [2, 1, 0], "transition_levels": [{"charges": "+2/+1", "above_valence_band_eV": 0.42, "below_conduction_band_eV": 1.86}, {"charges": "+1/0", "above_valence_band_eV": 0.6, "below_conduction_band_eV": 1.67}]}, "structure": {"cell": {"a": 7.088, "b": 12.278, "c": 7.086, "beta": 109.43}, "sites": [["Zn", "4a", 0, 0.0824, 0], ["Zn", "4a", 0.0215, 0.2409, 0.5016], ["Zn", "4a", 0.0264, 0.4066, 0.0202], ["Te", "4a", 0.3911, 0.0853, 0.1315], ["Se", "4a", 0.39, 0.2541, 0.6326], ["Se", "4a", 0.3912, 0.4172, 0.1319]], "relaxed_in": "r²SCAN+rVV10", "starting_structure": "a calculated one from the Alexandria database"}, "ground_state": {"method": "r²SCAN+rVV10", "program": "our DFT code", "energy_above_hull_meV_per_atom": 14, "magnetic_order": "none"}, "notes_on_the_results": {"notes": ["VASP then ran HSE06 on six of the defect's structures and on the perfect cell, with the atoms held. Those are the states that were stable in r²SCAN or might become so, and the hybrid hasn't tested any other charge. The valence-band top is the perfect cell's highest level, moved by r²SCAN's step from its k-point to the true top, and the gap of 2.3 eV is HSE06's by our DFT code. These values leave out spin–orbit coupling, which narrows the ground state's gap by 0.16 eV.", "As the Fermi level rises through the gap, the defect's charge goes from +2 to +1, then 0. (+2/+1) lies 0.42 eV above the valence-band top and 1.86 eV below the conduction-band bottom. (+1/0) lies 0.60 eV above the valence-band top and 1.67 eV below the conduction-band bottom. No negative state was found to be stable in the gap (though the crossing (0/−1) lies only 0.35 eV inside the conduction band).", "Counting from the valence-band top, the study from r²SCAN+rVV10's energies, in the same gap, has (+2/+1) at 0.24 eV; (+1/0) at 0.61 eV.", "At a charge of 0, it has 1 Se at 2.50 Å and 3 Zn at 2.55 to 2.66 Å, and one Se atom has moved 1.6 Å away from it. At a charge of +1, with one unpaired electron and 68% of the atoms' spin on one Se and one Te, it has 1 Se at 2.47 Å and 3 Zn at 2.60 to 2.73 Å, and one Se atom has moved 1.7 Å away from it. At a charge of +2, it has 2 Zn at 2.57 to 3.11 Å and 2 Te at 2.70 to 2.73 Å, and one Zn atom has moved 1.5 Å away from it.", "At a charge of −2 at least one starting structure didn't settle, or rearranged the whole cell, and is left out.", "The charge +1 is stable by only 0.09 eV, which is within this method's error, so it may not be stable at all."]}, "run_times": {"this_property": ["Our DFT code, r²SCAN single point (12 atoms, 36 k-points): 19 s on 4 vCPUs (Intel Xeon Platinum 8259CL).", "Our DFT code, r²SCAN single point (12 atoms, 135 k-points): 13 s on 16 vCPUs (Intel Xeon).", "Our DFT code, r²SCAN single point with band energies (12 atoms, 36 k-points, bands at 64 k-points): 9 s on 16 vCPUs (AMD EPYC).", "Our DFT code, r²SCAN single point with band energies, 2 runs (12 atoms): 10 s (36 k-points, bands at 5 k-points) and 36 s (4×4×4 k-mesh, bands at 4 k-points) on 4 vCPUs.", "Our DFT code, HSE06 single point (12 atoms, 36 k-points): 76 s on 16 vCPUs (AMD EPYC).", "Our DFT code, r²SCAN DFPT Γ-point phonons, permittivity and Born charges with their ground state (12 atoms, 60 k-points, 6×6×6 k-mesh for the density and further k-points of its own for the field's response): 10 s on one H100 GPU.", "pydefect, finite-size charge corrections, 32 runs: 2 to 4 s each on 4 vCPUs, summing to 89 s.", "Its runs, timed or not, include those on the perfect crystal, and the semilocal search for the defect's structures."]}}